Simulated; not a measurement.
{"material": "amorphous Sn₉Te₇₄S₁₇", "family": "selector and phase-change alloys", "design": {"base": "Te", "second": "S", "second_percent": 17, "third": "Sn", "third_percent": 9, "fourth": null, "fourth_percent": 0}, "nominal_atomic_percent": {"S": 17.0, "Sn": 9.0, "Te": 74.0}, "method": "One cell of this glass, which learned potentials quenched from the melt and DFT then relaxed. One cell's values scatter about the glass's. The melts were cooled under a load, which was chosen to bring six trial glasses near their measured densities. So fast a quench leaves more disorder than a real glass has, and the composition may really crystallise or unmix. VASP then calculated the cells in r²SCAN+rVV10 at one k-point, without spin. A learned potential proposes how the ions follow a strain or a field, and directions in which it slides are pinned. That can leave one cell's modulus a fifth too high. The moduli are Voigt's averages, an upper bound. Neighbours are counted within 0.4 Å of the sum of their covalent radii but not across four-membered rings, and their means are over the atoms. The mean bond length averages each kind of bond's median. The formation energy is from the elements' crystals and molecules, with no correction. The electrons' responses are plain r²SCAN's. The spectrum is of independent electrons on a finer mesh, with the empty bands raised by HSE06's shift. Tauc's line is fitted where α is 100,000 to 400,000 per cm. The index is at 1550 nm, from that spectrum alone. The index leaves out the defects' absorption, below the Tauc gap or under 0.25 eV in r²SCAN. A nearly gapless cell's index can be a fifth from the others'.", "check_against_measurements": {"summary": "Against measurements on chalcogenide films and glasses, this method's mean error, and its root-mean-square error in a change, were: density 3% low and 4% (32 cases, and 1 with no value); Young's modulus 14% low and 20% (32 cases); index 7% high and 11% (18 cases); dielectric constant κ 4% high and 24% (8 cases, and 2 with no value); Tauc gap 22% low and 29% (27 cases). Over amorphous materials of all sorts, they were 1% high and 2% for 50 bond lengths, and 1% high and 13% for 53 coordination numbers. Between like materials the Tauc gap did no better than predicting no change. There were too few cases to judge dielectric constant κ. No formation energy or thermal conductivity was compared.", "properties": {"density": {"bar": "met", "least_change_taken_as_resolved": "10%"}, "Young's modulus": {"bar": "missed, with an error in a change of 20%, against a bar of 13% and 44% for predicting no change", "least_change_taken_as_resolved": "22%"}, "refractive index": {"bar": "missed, with an error in a change of 11%, against a bar of 3.5% and 22% for predicting no change", "least_change_taken_as_resolved": "13%"}, "mean bond length": {"bar": "missed, with an error in a change of 2.7% among films, against a bar of 2% and 22% for predicting no change", "least_change_taken_as_resolved": "4%"}, "mean coordination number": {"bar": "missed, with an error in a change of 13% (15% among films), against a bar of 10% and 69% for predicting no change", "least_change_taken_as_resolved": "17%"}}, "failed": {"Tauc gap, between like materials": "an error in a change of 29%, against a bar of 9% and 24% for predicting no change"}}, "atoms_in_the_cell": {"S": 17, "Sn": 9, "Te": 74}, "density_g_per_cm3": 5.269, "youngs_modulus_gpa": 19.226, "mean_coordination": 2.3, "mean_bond_length_angstrom": 2.7, "formation_energy_ev_per_atom": 0.019, "bulk_modulus_gpa": 14.722, "shear_modulus_gpa": 7.496, "failures": [], "structure_from_the_learned_potential": {"cubic_cell_side_angstrom": 14.947, "positions_angstrom": {"S": [[3.912, 11.528, 1.08], [7.312, 6.65, 10.444], [14.454, 5.219, 10.75], [7.368, 5.639, 14.104], [6.035, 8.93, 0.505], [8.952, 11.431, 0.981], [10.087, 9.55, 9.017], [7.063, 8.494, 7.347], [4.12, 14.748, 13.569], [10.667, 6.013, 10.213], [9.1, 8.795, 12.904], [12.123, 11.282, 13.775], [8.15, 0.145, 13.71], [13.418, 7.848, 7.712], [12.789, 4.398, 7.28], [9.326, 12.545, 11.832], [6.47, 11.618, 13.14]], "Sn": [[8.414, 10.508, 7.56], [9.019, 7.362, 8.782], [8.115, 7.804, 14.943], [12.861, 6.0, 9.177], [6.395, 11.399, 0.712], [0.692, 3.199, 9.779], [9.685, 11.031, 13.673], [3.543, 14.037, 0.995], [6.21, 13.977, 12.73]], "Te": [[9.529, 2.01, 2.532], [13.329, 8.477, 13.976], [10.439, 13.498, 8.66], [2.145, 1.844, 2.067], [1.984, 7.334, 12.238], [10.659, 5.983, 3.081], [5.315, 3.184, 3.296], [2.232, 6.318, 1.264], [0.406, 12.056, 0.964], [7.491, 6.683, 5.19], [1.741, 4.641, 7.42], [1.77, 11.533, 5.951], [11.243, 5.452, 13.902], [4.056, 5.664, 5.019], [6.193, 14.878, 10.053], [12.523, 4.89, 1.299], [12.317, 8.729, 4.463], [0.866, 2.471, 5.782], [9.019, 14.708, 6.013], [6.297, 14.255, 2.045], [13.887, 10.74, 10.157], [13.572, 11.156, 4.166], [12.598, 11.429, 1.367], [0.244, 13.542, 7.475], [5.451, 1.495, 5.502], [4.037, 8.159, 9.915], [5.729, 2.576, 11.411], [6.616, 10.49, 3.97], [14.8, 14.627, 4.39], [0.043, 6.219, 14.049], [5.639, 12.825, 5.187], [2.591, 14.378, 10.6], [11.663, 12.935, 11.144], [2.929, 9.337, 13.907], [9.338, 1.214, 9.941], [2.946, 10.685, 10.058], [3.868, 4.065, 14.79], [2.298, 0.419, 8.028], [1.081, 11.35, 13.352], [6.717, 11.985, 9.239], [11.361, 2.817, 4.495], [3.379, 9.627, 3.887], [14.753, 7.422, 4.866], [12.52, 8.675, 11.318], [11.718, 1.203, 13.911], [9.247, 11.265, 5.024], [0.768, 8.472, 2.496], [14.923, 14.89, 13.847], [7.032, 1.463, 0.469], [0.533, 9.037, 8.576], [12.089, 12.138, 6.562], [2.924, 13.579, 4.445], [6.483, 3.103, 7.476], [8.055, 3.733, 10.49], [4.078, 3.507, 9.058], [1.169, 4.119, 3.437], [9.753, 3.118, 13.603], [2.289, 3.215, 12.522], [10.032, 8.435, 1.922], [6.407, 8.685, 11.352], [7.818, 4.607, 3.159], [3.295, 8.15, 6.149], [14.36, 0.99, 1.908], [14.788, 14.531, 11.038], [11.785, 14.614, 5.181], [13.22, 2.228, 8.269], [11.238, 0.01, 1.497], [5.072, 6.124, 13.291], [4.792, 6.761, 2.612], [9.621, 2.378, 6.751], [14.714, 2.735, 13.576], [4.357, 11.68, 7.702], [9.789, 5.893, 6.531], [11.752, 2.406, 10.665]]}}, "structure_relaxed_by_dft": {"cubic_cell_side_angstrom": 15.16, "positions_angstrom": {"S": [[4.246, 11.717, 1.058], [7.33, 6.744, 10.511], [14.353, 5.312, 10.958], [7.688, 5.473, 14.245], [6.041, 8.657, 0.008], [8.586, 11.576, 0.643], [10.157, 9.439, 8.696], [6.973, 8.471, 7.314], [4.395, 15.028, 13.98], [10.726, 6.109, 10.204], [9.259, 8.839, 12.946], [12.006, 11.576, 13.982], [8.403, 15.03, 14.083], [13.743, 8.067, 8.068], [12.944, 4.507, 7.28], [9.466, 12.555, 11.704], [6.321, 11.76, 12.81]], "Sn": [[8.419, 10.439, 7.311], [8.965, 7.32, 8.754], [8.308, 7.75, 14.948], [12.917, 6.05, 9.199], [6.281, 11.075, 0.014], [0.586, 3.388, 10.138], [9.682, 11.127, 13.672], [3.987, 14.283, 1.192], [6.39, 14.212, 12.956]], "Te": [[10.036, 2.049, 2.532], [13.484, 8.724, 14.088], [11.896, 14.357, 9.112], [2.388, 2.14, 2.334], [2.088, 7.392, 12.294], [10.769, 6.135, 3.22], [5.545, 3.251, 3.421], [2.201, 6.421, 1.234], [0.487, 12.221, 0.726], [7.517, 6.884, 5.08], [1.827, 4.845, 7.869], [1.404, 11.826, 6.423], [11.378, 5.533, 14.154], [4.357, 5.857, 4.969], [6.202, 0.126, 10.385], [12.718, 5.348, 1.361], [12.292, 9.227, 4.818], [1.037, 2.662, 6.086], [9.188, 14.891, 5.787], [6.59, 14.613, 2.435], [13.907, 11.078, 10.38], [13.925, 11.353, 4.167], [13.01, 11.574, 1.534], [0.102, 13.901, 7.795], [5.841, 1.612, 5.632], [4.058, 8.43, 10.07], [5.956, 2.631, 11.738], [6.532, 10.213, 3.859], [14.896, 0.124, 4.692], [15.159, 6.443, 14.172], [5.086, 12.437, 4.706], [2.603, 14.392, 10.908], [11.884, 13.09, 11.696], [2.939, 9.335, 14.031], [9.516, 1.351, 10.042], [3.127, 11.135, 10.337], [3.961, 4.022, 15.082], [2.161, 0.513, 8.431], [1.312, 11.463, 13.355], [7.129, 12.576, 8.5], [11.816, 2.985, 4.458], [2.558, 9.668, 3.968], [14.335, 7.587, 5.722], [12.699, 8.856, 11.445], [12.241, 1.289, 14.164], [8.999, 11.28, 4.678], [0.519, 8.328, 2.66], [0.227, 0.036, 14.411], [7.398, 1.324, 0.576], [0.991, 9.845, 8.973], [12.126, 12.048, 7.558], [2.003, 13.641, 4.234], [6.209, 3.523, 7.598], [8.284, 3.81, 10.736], [4.075, 3.693, 9.38], [1.541, 4.462, 3.668], [10.151, 3.047, 13.859], [2.4, 3.296, 12.754], [9.872, 8.488, 1.983], [6.55, 8.893, 11.247], [8.032, 4.649, 3.145], [2.991, 8.128, 6.177], [14.81, 1.358, 2.149], [15.111, 14.595, 11.688], [11.51, 13.478, 5.183], [13.551, 2.409, 8.304], [11.715, 0.076, 1.543], [5.466, 5.661, 13.312], [4.82, 7.024, 2.534], [10.303, 2.042, 6.671], [15.029, 2.836, 13.944], [4.58, 12.011, 7.456], [9.239, 5.46, 6.691], [11.993, 2.407, 10.726]]}}, "run_times": ["melt and quench on a learned NEP in LAMMPS, and an anneal on PET-MAD-S 1.6, 6 runs (100 atoms): 691 to 1,062 s each on 4 vCPUs (AMD EPYC).", "r²SCAN+rVV10 relaxation in VASP, 6 runs (100 atoms): 948 to 4,052 s each on 16 vCPUs (AMD EPYC, Intel Xeon).", "r²SCAN response to a field in VASP, with no result, 2 runs: 124 to 9,655 s each on 16 vCPUs (AMD EPYC).", "r²SCAN+rVV10 elastic constants in VASP, 6 runs (100 atoms): 973 to 1,687 s each on 16 vCPUs (AMD EPYC, Intel Xeon).", "HSE06 levels in VASP, 4 runs (100 atoms): 202 to 610 s each on 16 vCPUs (AMD EPYC, Intel Xeon).", "r²SCAN optical spectrum in VASP, 4 runs (100 atoms): 484 to 1,445 s each on 16 vCPUs (AMD EPYC, Intel Xeon).", "r²SCAN response to a field in VASP, 2 runs (100 atoms): 6,699 to 16,407 s each on 16 vCPUs (AMD EPYC).", "r²SCAN+rVV10 force constants in VASP (100 atoms): 1,099 s on 16 vCPUs (Intel Xeon)."]}